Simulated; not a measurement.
{"formula": "FeCr2O4", "space_group": "Fd-3m", "property": "relaxed structure and ground state", "method": {"name": "AM05", "program": "VASP 6.6.1", "in_general": "The crystal is relaxed with density functional theory in VASP, a plane-wave PAW code, using AM05, a GGA functional, with spin. DFT starts from a learned potential's guess (PET-MAD or PET-OMat) where that lies near the starting structure, and from the starting structure too where the guess goes far. A few collinear magnetic orders are tried wherever a moment survives, and the relaxation keeps the starting symmetry unless such an order lowers it. All this is at 0 K, for perfectly ordered crystals, without zero-point energy, spin–orbit coupling, a Hubbard U or long-range dispersion forces. VASP gives the energies, forces and stresses, and our own optimiser moves the atoms and the cell, with the stress corrected for the finite cutoff.", "caveats": ["The ground state's runs didn't search the filling of the open d or f shell, so a state of lower energy, perhaps with a gap, may have been missed."]}, "values": {"volume_Å3_per_atom": 10.07, "density_g_per_cm3": 5.27, "band_gap_eV": 0.0, "magnetic_order": "ferrimagnetic", "net_spin_moment_μB_per_formula_unit": 1.0, "largest_atomic_spin_moment_μB": 3.03}, "structure": {"origin_choice": 2, "cell": {"a": 8.261}, "sites": [["Fe", "8a", 0.125, 0.125, 0.125], ["Cr", "16d", 0.5, 0.5, 0.5], ["O", "32e", 0.2603, 0.2603, 0.2603]], "relaxed_in": "AM05", "starting_structure": "a measured one from the Crystallography Open Database", "before_relaxation": {"space_group": "Fd-3m", "origin_choice": 2, "cell": {"a": 8.376}, "sites": [["Fe", "8a", 0.125, 0.125, 0.125], ["Cr", "16d", 0.5, 0.5, 0.5], ["O", "32e", 0.2627, 0.2627, 0.2627]]}}, "measured": ["Measured at an unlisted temperature: a = 8.376 Å (Lenaz et al., Physics and Chemistry of Minerals, 2004; COD 9007325). The relaxed volume is 4.1% smaller. In the measured cell, the relaxed fractional coordinates put every atom within 0.04 Å of its measured place."], "notes_on_the_results": {"notes": ["Relaxed FeCr₂O₄: space group Fd-3m, 14 atoms in the primitive cell, 10.07 Å³ per atom, 5.27 g/cm³", "Neighbours: Fe has 4 O at 1.94 Å [FeO₄ tetrahedron]. Cr has 6 O at 1.98 Å [CrO₆ octahedron, angles 85 to 95°]. O has 1 Fe at 1.94 Å and 3 Cr at 1.98 Å. The shortest Cr–Cr distance is 2.92 Å, Fe–Cr 3.42 Å and Fe–Fe 3.58 Å.", "Elemental O couldn't be calculated in AM05, so there is no formation energy.", "Magnetism: ferrimagnetic, with a net moment of 1.00 μB per formula unit (μ₀M = 0.165 T). Spins are opposed in half of the Cr–Cr pairs at 2.92 Å and in 3/4 of the Cr–Fe pairs at 3.42 Å. The moments within atomic spheres, whose radii are about 0.4 of each atom's shortest bond and so grow with it, are Fe 3.03; Cr 2.26 and −2.29; O 0.07 μB.", "This is the lowest state found from 20 collinear starts. On the structure relaxed from parallel spins, rougher runs with fewer k-points give the states these energies in meV per Fe or Cr atom, by the share of pairs that are opposed: Cr opposed to Fe (none of Cr–Cr at 2.94 Å, all of Cr–Fe at 3.45 Å and none of Fe–Fe at 3.61 Å), −153; this order (half of Cr–Cr at 2.94 Å, 3/4 of Cr–Fe at 3.45 Å and none of Fe–Fe at 3.61 Å), −146; 2/3 of Cr–Cr at 2.94 Å, half of Cr–Fe at 3.45 Å and none of Fe–Fe at 3.61 Å, −115; parallel, 0. With each relaxed and with the full k-points, this state lies 162 meV per Fe or Cr atom below parallel spins. The order that is lowest in the list ends 4.4 meV per Fe or Cr atom above this one. The list leaves out further states, from −112 up.", "The Fe ions lie on a symmetry axis with their d level partly filled. Uniform strains that split it led to no clearly lower state, but no run started from a Jahn–Teller distortion that alternates from ion to ion. So AM05 could have missed a gap that needs such a distortion, or an order of the orbitals or charges.", "This order strains the crystal by up to 1.9% and shifts atoms by up to 0.01 Å, which is averaged out in the structure above. Before that averaging, Fe has 4 O (1 at 1.92 and 3 at 1.94 Å).", "Band gap (AM05): none, so it is a metal. The density of states at the Fermi level, averaged over about 0.1 eV, is 0.75 per eV per atom. Its spin polarisation is 100%, in favour of the minority spin. It is a half-metal: the majority spin has a gap of 1.36 eV, with the Fermi level 0.87 eV above the gap's lower edge."]}, "run_times": {"this_calculation": ["VASP, AM05 single point, 26 runs (14 atoms): from 42 s (5×5×5 k-mesh, spin-polarised, light settings) to 4.5 min (7×7×7 k-mesh, spin-polarised) on 16 vCPUs, summing to 43 min.", "VASP, AM05 single point, 3 runs (28 atoms, 64 k-points, spin-polarised, light settings): 2.1 to 5.2 min each on 32 vCPUs (Intel Xeon), summing to 12 min.", "The learned potential PET-OMat, finite-difference Hessian to precondition DFT's relaxation, 3 runs (14 atoms): 9 to 12 s each on 4 vCPUs (AMD EPYC), summing to 33 s.", "VASP, AM05 relaxation, 3 runs (14 atoms, 5×5×5 k-mesh, spin-polarised): from 3.7 min (4 steps) to 8.2 min (5 steps) on 16 vCPUs, summing to 17 min.", "VASP, AM05 single point with band energies (14 atoms, 7×7×7 k-mesh, bands at 166 k-points, spin-polarised): 24 min on 16 vCPUs (AMD EPYC).", "Together these used 29 vCPU-hours."]}}